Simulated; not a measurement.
{"step": "CH3OH* → CH3* + OH*", "covered_by": "CO*, 10 in the cell, or 9.4 a nm²", "face": "Rh(211)", "about": "Part of a network of reactions for the thermal atomic layer deposition of Rh on itself. The slab was cut from the crystal at rev-vdW-DF2's lattice (a = 3.811 Å), and is 8.4 Å thick, with its lowest 50% of atoms held. It has (111) terraces three atoms wide, between (100) steps. In rev-vdW-DF2's tests of this slab with Cl, CO and an adatom, a finer k-mesh than the energies' moved an energy of adsorption by up to 0.02 eV (1.3%), a wider cell (where the site was the same) by 0.006 eV (0.4%), and more held layers by 0.03 eV (1.7%), where the percentages are of those energies' mean size. The clean slab has no moment in rev-vdW-DF2, but r²SCAN+rVV10 has a magnetic state that is 2 meV an atom lower, which isn't used.", "method": "Plane-wave PAW DFT in our DFT code. rev-vdW-DF2 made the structures and vibrations, from starts that learned potentials proposed, and r²SCAN+rVV10, optB88-vdW and RPBE are single points on those structures. optB88-vdW is close kin to rev-vdW-DF2, so their agreement shows little. RPBE has no dispersion, so it binds large fragments too weakly, to the slab and to each other. A star marks what is adsorbed. Energies are electronic, with no zero-point energy unless they say so. PET-MAD ran with D3 dispersion. The slab is Rh72, with its lowest 36 atoms held, in a cell of 1.07 nm² by 25 Å, with a dipole correction. Its k-mesh is 2×2 shifted for structures and 3×3 for energies, which are extrapolated from a Gaussian smearing of 0.2 eV. Each energy had a search for lower electronic states. rev-vdW-DF2's also tested for a magnet, and the other methods have spin only where it found one. In a bond or a structure the slab's atoms are marked (s) and the layer's (l), and z is from the slab's highest atom under the layer alone. Atoms count as bonded within 1.22 times the sum of their covalent radii plus 0.1 Å, and hollows of different stacking aren't told apart. Wavenumbers are with the slab held still, so by the reduced mass the stretch of a bond to one of its atoms is too low, by up to about half where that atom is much the lighter. The layer is held still too, so the stretch of a heavy atom's bond to one of its light atoms can be several times too low. The layer's copies are spectators, and whatever the equation names is added to them. Every structure has that same count, which stay whole on the slab but are arranged anew, and its energy is taken against the layer alone, as its own search arranged it, which needn't be the lowest way. What is added can squeeze the spectators into the rest of a small cell, which can cost more than on a wide face at this coverage. Only a metal atom that is added, bare or in a complex, may bond to spectators, and not if one of its ligands is their like. Any other bond to one counts as another species, and so as another step. Whether such a layer would form, or last at a process's temperature, isn't tested here. Each reactant and product is at its lowest found, in a cell of its own with the whole layer.", "the_layer_alone_in_rev-vdW-DF2": {"copies_by_their_bonds": {"C to 2 Rh": 7, "C to 1 Rh": 2, "C to 3 Rh": 1}}, "search": "The learned potential PET-MAD began 18 scans and 40 guesses with the bonds half made, tried tops in 112 further arrangements of the spectators, and refined the lowest. DFT tried 3 of its lowest paths, and a lower one may exist. Moves between sites, of the spectators too, are taken to be faster than the step.", "known_errors": ["Against 15 barriers of small molecules on Ru, Rh, Ir and NiAl, derived from measurements (three are those of functionals that match molecular beams, one of them RPBE), the mean absolute error was 0.41 eV (46% of the mean size) in rev-vdW-DF2, 0.50 (55%) in r²SCAN+rVV10, 0.35 (39%) in optB88-vdW and 0.16 (18%) in RPBE. On average rev-vdW-DF2 put the 7 from the gas 0.56 eV (77%) too low, the 5 splittings on the surface 0.29 eV (31%) too low and the 3 recombinations 0.28 eV (22%) too high. In rev-vdW-DF2, 29 differences between them of over 0.2 eV (0.87 on average) were 58% off, and 86% had the right sign. So rev-vdW-DF2 missed our pass mark (0.2 eV and 25%, with differences under 50% off and 85% right in sign). RPBE met it. Trends between faces are barely tested. No measured case had a halogen, a precursor or a large ligand, or was on Mo or a silicide.", "That check is of clean faces. Among spectators only two values were checked, water's binding among O on Ru and CO's barrier to burning among O on Rh (with 0.44 of a layer, against the measured 0.5), and the mean absolute error was 0.18 eV (20% of the mean size) in rev-vdW-DF2, 0.33 (37%) in r²SCAN+rVV10, 0.18 (21%) in optB88-vdW and 0.27 (30%) in RPBE. These are too few for a pass.", "A lower arrangement may exist. A fragment that is no step's reactant has seldom had such a start.", "Of 161 random states and tops on covered faces, a search twice as long from another seed found one lower by over 0.1 eV for 29 (18%), by 1.12 eV at most, and only a higher one for 25. It found one for 1 of the 2 that had none.", "In 14 random cases with no spin in the narrower cells, VASP's r²SCAN+rVV10 gave the saddles' heights over their two ends within 0.008 eV of this program's on average (1.0% of their mean size), and 0.04 eV at worst."], "outcome": "The top is a saddle that was converged on DFT's forces, with a negative curvature along its mode. DFT relaxations from its two sides gave the structures before and after it. Those could stop at 0.05 eV/Å, so either may be a shelf and no true minimum.", "top_above_the_reactants_eV": {"covered": {"rev-vdW-DF2": 1.96, "r²SCAN+rVV10": 1.98, "optB88-vdW": 2.01, "RPBE": 2.3, "range": "0.34 eV, 16% of their mean size (0.05 eV without RPBE)"}, "clean": {"rev-vdW-DF2": 1.37, "r²SCAN+rVV10": 1.45, "optB88-vdW": 1.34, "RPBE": 1.6}}, "top_above_the_free_molecule_eV": {"covered": {"rev-vdW-DF2": 1.2, "r²SCAN+rVV10": 1.01, "optB88-vdW": 1.27, "RPBE": 2.76, "range": "1.75 eV, 112% of their mean size (0.26 eV without RPBE)", "signs": "agree"}, "clean": {"rev-vdW-DF2": 0.55, "r²SCAN+rVV10": 0.47, "optB88-vdW": 0.48, "RPBE": 1.39}}, "top_above_the_products_eV": {"covered": {"rev-vdW-DF2": 1.58, "r²SCAN+rVV10": 1.71, "optB88-vdW": 1.6, "RPBE": 1.53, "range": "0.18 eV, 11% of their mean size (0.13 eV without RPBE)"}, "clean": {"rev-vdW-DF2": 2.27, "r²SCAN+rVV10": 2.5, "optB88-vdW": 2.19, "RPBE": 2.39}}, "reaction_energy_eV": {"covered": {"rev-vdW-DF2": 0.37, "r²SCAN+rVV10": 0.27, "optB88-vdW": 0.41, "RPBE": 0.77, "range": "0.50 eV, 110% of their mean size (0.14 eV without RPBE)", "signs": "agree"}, "clean": {"rev-vdW-DF2": -0.9, "r²SCAN+rVV10": -1.05, "optB88-vdW": -0.85, "RPBE": -0.79}}, "rise_of_the_top_from_the_clean_face_eV": {"rev-vdW-DF2": 0.65, "r²SCAN+rVV10": 0.54, "optB88-vdW": 0.79, "RPBE": 1.37, "range": "0.83 eV, 99% of their mean size (0.25 eV without RPBE)", "signs": "agree"}, "rates": {"about": "By transition-state theory, at kT/h over the highest in free energy of the top and the two sides, with no tunnelling, diffusion or count of equivalent paths. Where two fragments meet, a constant is per site, and is to be multiplied by both coverages. The adsorbate's atoms vibrate harmonically on a rigid slab, with imaginary modes and those under 50 cm⁻¹ raised to that, which understates the entropy of what is loosely bound. They leave out the layer's own vibrations and the entropy of its arrangements.", "°C": [200, 300, 400], "forward": {"rev-vdW-DF2_zero_point_change_to_the_top_eV": -0.11, "rev-vdW-DF2_prefactor_over_the_top_at_300_°C_per_s": "2.3e+12", "log10_rate_constant_per_s": {"rev-vdW-DF2": [-7.4, -3.9, -1.4], "r²SCAN+rVV10": [-7.6, -4.1, -1.6], "optB88-vdW": [-8.0, -4.4, -1.8], "RPBE": [-11.0, -6.9, -4.0], "range": [3.6, 3.0, 2.6], "range_without_RPBE": [0.6, 0.5, 0.4]}}, "backward": {"rev-vdW-DF2_zero_point_change_to_the_top_eV": 0.0, "rev-vdW-DF2_prefactor_over_the_top_at_300_°C_per_s": "4.2e+12", "log10_rate_constant_per_s": {"rev-vdW-DF2": [-4.3, -1.3, 0.8], "r²SCAN+rVV10": [-5.6, -2.4, -0.1], "optB88-vdW": [-4.5, -1.5, 0.6], "RPBE": [-3.7, -0.8, 1.2], "range": [1.9, 1.6, 1.3], "range_without_RPBE": [1.3, 1.1, 0.9]}}, "from_the_gas": {"about": "Of an ideal gas that is trapped at every collision, and then either leaves or takes this step, on 15 sites a nm². It assumes a free way to where the path begins, which may be a ready hole in the layer, so the real chance may be orders of magnitude lower.", "collisions_per_site_and_s_at_10_Pa": [14000.0, 13000.0, 12000.0], "log10_chance_per_collision_if_the_way_in_is_free": {"rev-vdW-DF2": [-17.0, -14.7, -13.0], "r²SCAN+rVV10": [-15.0, -13.0, -11.6], "optB88-vdW": [-17.8, -15.4, -13.6], "RPBE": [-33.7, -28.4, -24.7], "range": [18.7, 15.4, 13.1], "range_without_RPBE": [2.8, 2.4, 2.0]}}}, "in_rev-vdW-DF2": {"apart": {"CH3OH*": "O to 1 Rh", "CH3*": "C to 1 Rh", "OH*": "O to 2 Rh"}, "along_the_path": {"before": {"eV_against_the_top_on_the_structures_mesh": -1.74, "parting_C1–O5_Å": 1.47, "bonded": "O to 2 Rh"}, "top": {"eV_against_the_top_on_the_structures_mesh": 0.0, "parting_C1–O5_Å": 2.04, "bonded": "O to 2 Rh"}, "after": {"eV_against_the_top_on_the_structures_mesh": -0.84, "parting_C1–O5_Å": 2.54, "bonded": "C to 1 Rh; O to 2 Rh"}}, "at_the_top": {"bonds_to_the_slab_Å": {"O5–Rh(s)": [2.08, 2.09]}, "own_bonds_Å": {"C1–H2": 1.09, "C1–H3": 1.09, "C1–H4": 1.09, "O5–H6": 0.99}, "bader_charge_e": 0.04, "bader_charges_e": {"C1": 0.04, "H2": 0.1, "H3": 0.1, "H4": 0.12, "O5": -0.93, "H6": 0.6}, "work_function_eV": {"the_layer_alone": 6.87, "with_it": 6.27}, "wavenumbers_cm-1": "493i 128 173 223 260 307 428 654 723 802 848 1120 1367 1377 3002 3150 3201 3375", "to_the_nearest_spectators_Å": ["H6–O(l) 1.93", "O5–C(l) 2.72", "C1–C(l) 2.85"], "structure_Å": "C1 0.00 0.00 2.45; H2 -1.00 0.21 2.07; H3 0.38 0.70 3.19; H4 0.25 -1.05 2.57; O5 1.77 0.17 1.44; H6 2.39 0.87 1.78; Rh(s) 0.40 0.82 0.02; Rh(s) 2.54 -1.05 -0.07; O(l) 4.24 1.30 1.44; C(l) 3.65 -1.79 1.47; C(l) -0.08 2.50 1.08"}}, "notes": ["In RPBE the reactant lies above the free molecule at this structure, so barriers and rates from that state mean little there."], "run_times": ["a search for a fragment's layers with the learned potential PET-MAD (116 atoms): 4,606 s on 16 vCPUs (AMD EPYC).", "anneals by molecular dynamics, and relaxations with a learned potential, and not DFT (92 atoms): 106 s on one shared H100.", "relaxations with a learned potential, and not DFT (92 atoms): 2 s on one shared H100.", "rev-vdW-DF2 relaxation of a slab in our DFT code, 4 runs (92 atoms): 141 to 341 s each on 16 vCPUs (AMD EPYC).", "rev-vdW-DF2 single point on a slab in our DFT code, with a search for lower electronic states, 3 runs (92 to 98 atoms): 31 to 681 s each on 16 vCPUs (AMD EPYC, Intel Xeon).", "a search for a fragment's poses with the learned potential PET-MAD (78 atoms): 266 s on 16 vCPUs (Intel Xeon).", "a search for a step's saddles with the learned potential PET-MAD, 2 runs (78 to 98 atoms): 2,013 to 2,476 s each on 16 vCPUs (AMD EPYC).", "a search for a fragment's poses among spectators with the learned potential PET-MAD (98 atoms): 476 s on 16 vCPUs (AMD EPYC).", "rev-vdW-DF2 search for a saddle and its ends in our DFT code, with the learned potential PET-MAD choosing the steps (98 atoms): 1,477 s on 16 vCPUs (AMD EPYC).", "r²SCAN+rVV10 single point on a slab in our DFT code, with a search for lower electronic states, 2 runs (92 to 98 atoms): 217 to 600 s each on 16 vCPUs (AMD EPYC, Intel Xeon).", "optB88-vdW single point on a slab in our DFT code, with a search for lower electronic states, 2 runs (92 to 98 atoms): 132 to 137 s each on 16 vCPUs (Intel Xeon).", "RPBE single point on a slab in our DFT code, with a search for lower electronic states, 2 runs (92 to 98 atoms): 56 to 92 s each on 16 vCPUs (AMD EPYC).", "rev-vdW-DF2 force constants of an adsorbate by finite differences in our DFT code (98 atoms): 751 s on 16 vCPUs (AMD EPYC)."]}